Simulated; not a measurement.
{"formula": "LaBiAl2O6", "space_group": "Imm2", "property": "Bader charges", "method": {"name": "r²SCAN, with Bader's analysis of the density", "program": "our DFT code", "known_error": "In our tests on over 100 crystals, our DFT code's and VASP's mean charges of an element differed by 0.01 e in the median, and by about 0.3 e at most, in perchlorates, where our DFT code's match a calculation with all the electrons."}, "notes": ["A Bader charge is not an oxidation state: in a salt it's usually smaller, and in an alloy it also counts how the atoms share the space.", "Our own script averages the atoms' charges, and gives any maximum of the density on a bond between two like atoms of a non-metal or metalloid to those atoms.", "The values leave out spin–orbit coupling.", "The remaining notes are on the crystal's structure and ground state.", "With spin–orbit coupling a gap in r²SCAN is usually too narrow, so it needn't be nearer the real one than the gap without."], "structure": {"cell": {"a": 5.377, "b": 7.542, "c": 5.423}, "sites": [["La", "2a", 0, 0, 0], ["Bi", "2b", 0, 0.5, 0.0525], ["Al", "4d", 0, 0.2464, 0.4907], ["O", "2a", 0, 0, 0.4446], ["O", "2b", 0, 0.5, 0.4931], ["O", "8e", 0.2455, 0.273, 0.2273]], "relaxed_in": "r²SCAN", "starting_structure": "a calculated one, made by putting other elements into a structure from the Materials Project or the Crystallography Open Database and relaxing it with the learned potential PET-OMat"}, "values": {"mean_charges_e": {"La": 2.17, "Bi": 1.94, "Al": 2.59, "O": -1.55}, "mean_basin_volumes_Å3": {"La": 16.7, "Bi": 16.4, "Al": 3.1, "O": 11.8}}, "ground_state": {"method": "r²SCAN", "program": "our DFT code", "energy_above_hull_meV_per_atom": 34, "magnetic_order": "none"}, "notes_on_the_results": {"notes": ["The remaining notes are on the crystal's structure and ground state.", "The crystal's relaxation began in space group Cm with 10 atoms in the primitive cell, and ended within 0.03 Å of the higher symmetry of space group Imm2.", "Without spin–orbit coupling, a wide gap in r²SCAN of an oxide of Bi is typically within about 10% of the measured edge of absorption."]}, "run_times": {"this_property": ["Our DFT code, r²SCAN single point with Bader charges (10 atoms, 7×7×7 k-mesh): 20 s on 4 vCPUs (AMD EPYC)."]}}